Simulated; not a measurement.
{"material": "a (001) superlattice of anatase TiO₂ and HfO₂, with 3 and 1 planes of cations in turn, stress-free", "wanted": "its permittivity, soft modes and gap, as a capacitor's dielectric", "series": ["a (001) superlattice of anatase TiO₂ and another oxide, with 3 and 1 planes of cations in turn, stress-free: that oxide changes", "a (001) superlattice of anatase TiO₂ and HfO₂, stress-free: the number of planes of each changes", "a (hkl) superlattice of anatase TiO₂ and HfO₂, with 3 and 1 planes of cations in turn, stress-free: the layers' plane changes"], "method": "Plane-wave PAW DFT in VASP 6.6.1 (a patched build, r10), at 0 K and without spin, in a neutral periodic cell, Ti₆Hf₂O₁₆. It has a cutoff of 600 eV, mostly the GW potentials, a correction for Pulay stress, and 8 k-points, moved a quarter of a step off Γ. The learned potential PET-MAD searched for distortions from 34 shaken starts, and PBEsol relaxed its lowest minimum. Each functional relaxed the atoms and the lattice itself, and went on downhill wherever a vibration at Γ was unstable, alone or with a strain, whose stiffness was taken from the learned potential. So only distortions with this cell's period were tried. Force constants are by central differences: along all 69 directions in PBEsol, and along the soft and polar ones (14 in r²SCAN+rVV10 and 18 in the LDA) in the others, with PBEsol's between the rest. Optical permittivities and Born charges are by perturbation theory, which VASP doesn't have for meta-GGAs. So each permittivity that is labelled r²SCAN+rVV10 has that functional's structure and forces, but PBEsol's optical part and Born charges on that structure. For fields of 1 MV/cm, the atoms are relaxed at fixed strain under the field's forces on their zero-field Born charges, with the symmetry that the field leaves. Gaps are on a finer mesh through Γ. A hybrid's is for the r²SCAN+rVV10 structure, as PBEsol's gap there plus the hybrid's change from it on a coarse mesh. The dielectric-dependent hybrid is PBE0 with its share of exact exchange set to 1 over PBEsol's mean optical permittivity there.", "definitions": "Permittivities are relative and at fixed strain, for one domain with classical ions at 0 K, and have no part from moving walls, hopping defects or carriers. a, b and c are the conventional axes of the ideal anatase structure, as this cell deforms them. Where it shears them, values along a, b and c are along the three perpendicular directions that lie nearest to them. A mean is a third of the trace. A numerical range is for every force constant being 0.1 eV/Å² stiffer or softer, and a permittivity is given as over a value where a direction that carries a dipole is too flat to resolve. The permittivity between two fields is the change in electric displacement over the change in field, each applied to the relaxed cell. An axis's soft mode is the lowest transverse vibration that gives at least a tenth of the ions' permittivity along it, or else the one that gives most. Where several give about a tenth, a slight change in the forces can change which that is. A negative frequency is an imaginary one. A polar distortion is one that allows a polarisation which the ions on their ideal sites wouldn't, and may be only a dopant's off-centring. Shifts are from the nearest ideal sites, less the anions' mean shift. Their polarisation has no part from the electrons, and includes that of the atoms that move around a dopant or vacancy, which isn't ferroelectricity. Space groups hold within 0.012 Å, and coordinations are Hoppe's effective ones. A cell's framework is the bonds of the cations on Ti's sites, up to 1.3 times each one's mean length. The cell counts as its phase while it keeps most of the ideal framework's bonds, gains few others, and keeps roughly its shape, so it may be tilted, distorted, or rebuilt around a dopant.", "known_errors": ["Against measurements, where the first method is judged by marks that were set beforehand. In these checks alone, a cell with any polar distortion counts as having a 1/ε of 0, since none of the measured crystals is ferroelectric.", "1/ε of rutile, anatase, SnO₂ and GeO₂ at room temperature, in r²SCAN+rVV10, PBEsol and the LDA: 7 values are off by a mean 27%, 31% and 21%, or with signs −23%, −31% and −19% (mark 20%). That misses.", "1/ε of rutile, titanates and BaZrO₃ under 50 K, in r²SCAN+rVV10, PBEsol and the LDA: 6 values are off by a mean 32%, 49% and 31%, or with signs −27%, −49% and −2.7% (mark 20%). That misses.", "1/ε between undoped oxides or their axes, in r²SCAN+rVV10, PBEsol and the LDA: 20 changes are off by 23%, 24% and 26% of their mean size (mark 50%); the sign is right in 20, 20 and 20 of 20 (mark 80%). That passes. Scored again afterwards, with each polar cell's own permittivity: 20 changes are off by 24%, 26% and 26% of their mean size; the sign is right in 20, 19 and 20 of 20.", "SrTiO₃'s permittivity between ±1 MV/cm at room temperature, from a fit that is probably extrapolated, and which of two directions in rutile a field lowers more, in r²SCAN+rVV10, PBEsol and the LDA: 1 value is off by 39%, 54% and 17%, or with signs 39%, 54% and 17% (mark 30%); the sign is right in 1, 1 and 1 of 1 (mark 100%). That misses.", "Undoped oxides' soft modes at room temperature, in r²SCAN+rVV10, PBEsol and the LDA: 11 values are off by a mean 17%, 27% and 15%, or with signs −14%, −27% and −9% (mark 15%). That misses.", "Undoped oxides' lattice constants at room temperature, in r²SCAN+rVV10, PBEsol and the LDA: 12 values are off by a mean 0.2%, 0.3% and 1.2%, or with signs −0.2%, −0.3% and −1.2% (mark 0.5%). That passes.", "Undoped oxides' optical permittivity, which for the first method is PBEsol's on its structure, in r²SCAN+rVV10, PBEsol and the LDA: 7 values are off by a mean 15%, 16% and 15%, or with signs 15%, 16% and 15% (mark 10%). That misses.", "Undoped oxides' gaps, mostly optical ones, in HSE06, the dielectric-dependent hybrid, r²SCAN+rVV10, PBEsol and the LDA: 18 values are off by a mean 8%, 6%, 29%, 42% and 40%, or with signs −2.6%, 3.0%, −29%, −42% and −40% (mark 10%); 11 changes are off by 38%, 20%, 38%, 48% and 43% of their mean size (mark 50%); the sign is right in 10, 11, 10, 9 and 10 of 11 (mark 80%). That passes.", "No superlattice has a check against measurements.", "A ferroelectric cell's permittivity is that of one frozen domain. So a dopant or strain that makes it more polar can lower it here, and yet raise it at room temperature, by bringing the Curie point nearer. No such permittivity has a check against measurements.", "A finer k-mesh moved a soft mode's force constant by up to 0.1 eV/Å² in rutile, anatase and SrTiO₃, which is about 3% of a permittivity of 100, and 30% of one of 1,000. Equivalent axes can differ by as much. Four cases were repeated whole on finer meshes, which moved their gaps by under 1%.", "In the first 63 repeats in Quantum ESPRESSO, with other potentials, PBEsol's 1/ε differed by a median 3%. Soft crystals differed more: KTaO₃'s permittivity was about 330 here and 2,500 there, and BaO's 109 and 75.", "The learned potential slightly favours polar forms. Of the first 135 cells that were searched again from another seed, two ended lower, by 1 and 4 meV per formula unit. "], "doubts": ["Some of these results are doubtful; see the notes after them."], "static_permittivity_normal_to_the_layers": {"r²SCAN+rVV10": 22.4, "PBEsol": 23.6}, "principal_static_permittivities": {"r²SCAN+rVV10": [20.2, 61.3, 69.6], "PBEsol": [21.2, 64.1, 73.2]}, "normal to the layers": {"static_permittivity's_numerical_range": {"r²SCAN+rVV10": [22.2, 22.7], "PBEsol": [23.3, 23.9]}, "permittivity_between_fields_of_±1_MV_per_cm": {"r²SCAN+rVV10": 22.5, "PBEsol": 23.7}, "polarisation_gained_in_each_field_uC_per_cm2": {"r²SCAN+rVV10": [1.9, 1.9], "PBEsol": [2.01, 2.01]}, "energy_stored_in_each_field_J_per_cm3": {"r²SCAN+rVV10": [0.95, 0.95], "PBEsol": [1.01, 1.01]}}, "its_share_of_the_ions'_permittivity": {"r²SCAN+rVV10": [0.11, 0.11, 0.12], "PBEsol": [0.25, 0.25, 0.1]}, "the_cell's_lowest_and_highest_optical_vibration_per_cm": {"PBEsol": [41, 875]}, "gap_eV": {"r²SCAN+rVV10": 2.54, "PBEsol": 2.16, "HSE06": 3.69, "dielectric-dependent hybrid": 3.69}, "dielectric-dependent_hybrid's_share_of_exact_exchange": 0.17, "space_group": {"r²SCAN+rVV10": "C2, with a polar distortion", "PBEsol": "C2, with a polar distortion", "LDA": "P-42_1m"}, "a_b_c_A": {"r²SCAN+rVV10": [3.836, 3.836, 9.767], "PBEsol": [3.834, 3.834, 9.786]}, "angles_deg": {"r²SCAN+rVV10": [89.9, 90.1, 90.0], "PBEsol": [89.9, 90.1, 90.0]}, "volume_per_formula_unit_A3": {"r²SCAN+rVV10": 35.93, "PBEsol": 35.96}, "polarisation_of_the_ions'_shifts_by_formal_charges_uC_per_cm2": {"r²SCAN+rVV10": 3.1, "PBEsol": 3.7}, "what_explains_them_in_r²SCAN+rVV10": {"by_element": {"Ti": {"shortest_bond_A": 1.886, "coordination": 5.9, "largest_shift_A": 0.15}, "Hf": {"shortest_bond_A": 2.002, "coordination": 5.7, "largest_shift_A": 0.0}, "O": {"largest_shift_A": 0.17}}, "framework's_bonds": {"ideal": 48, "lost": 0, "new": 0}, "valence_edge": {"elements'_shares": {"O": 0.97}}, "conduction_edge": {"elements'_shares": {"Ti": 0.97}}}, "r²SCAN+rVV10_structure": {"cell_A": [[3.836, 3.836, 0.0], [3.836, -3.836, -0.008], [0.009, -0.009, -9.767]], "fractional_positions": {"Ti": "0.0083 0.4895 0.5127; 0.5083 0.9895 0.5127; 0.0083 0.0105 0.9873; 0.2424 0.7500 0.7500; 0.7424 0.2500 0.7500; 0.5083 0.5105 0.9873", "Hf": "0.2494 0.2500 0.2500; 0.7494 0.7500 0.2500", "O": "0.9990 0.4995 0.3093; 0.9992 0.4987 0.7127; 0.9992 0.0013 0.7873; 0.4990 0.9995 0.3093; 0.2488 0.2501 0.0285; 0.2488 0.2499 0.4715; 0.4992 0.9987 0.7127; 0.9990 0.0005 0.1907; 0.2489 0.7492 0.5491; 0.2489 0.7508 0.9509; 0.4992 0.5013 0.7873; 0.7489 0.2492 0.5491; 0.7488 0.7501 0.0285; 0.7488 0.7499 0.4715; 0.7489 0.2508 0.9509; 0.4990 0.5005 0.1907"}}, "notes_on_the_results": {"doubts": ["The cell has a polar distortion in r²SCAN+rVV10 and PBEsol but not in the LDA, so their static permittivities lie on opposite sides of a polar instability.", "In r²SCAN+rVV10 and PBEsol the cell is polar, so its permittivity may be a frozen ferroelectric's, and far from that at room temperature.", "In r²SCAN+rVV10 a vibration is so flat that the space group, and the directions of any tilts or polarisation, aren't settled."]}, "run_times": ["a search with the learned potential PET-MAD (24 atoms): 100 s on 16 vCPUs (Intel Xeon).", "PBEsol relaxation in VASP, 2 runs (24 atoms): 117 to 175 s each on 16 vCPUs (AMD EPYC, Intel Xeon).", "PBEsol forces on displaced atoms in VASP, 2 runs (24 atoms): 1,029 to 1,171 s each on 16 vCPUs (AMD EPYC).", "r²SCAN+rVV10 relaxation in VASP (24 atoms): 990 s on 16 vCPUs (AMD EPYC).", "PBEsol permittivity and Born charges by perturbation theory in VASP, 2 runs (24 atoms): 733 to 765 s each on 16 vCPUs (AMD EPYC).", "r²SCAN+rVV10 forces on displaced atoms in VASP, 3 runs (24 atoms): 540 to 1,123 s each on 16 vCPUs (AMD EPYC, Intel Xeon).", "r²SCAN+rVV10 relaxation under constant forces in VASP (24 atoms): 814 s on 16 vCPUs (AMD EPYC).", "r²SCAN+rVV10 levels on a fine mesh in VASP (24 atoms): 546 s on 16 vCPUs (AMD EPYC).", "PBEsol relaxation under constant forces in VASP (24 atoms): 249 s on 16 vCPUs (Intel Xeon).", "PBEsol levels on a fine mesh in VASP, 2 runs (24 atoms): 279 to 384 s each on 16 vCPUs (AMD EPYC).", "LDA relaxation in VASP, 2 runs (24 atoms): 274 to 602 s each on 16 vCPUs (AMD EPYC).", "LDA forces on displaced atoms in VASP, 3 runs (24 atoms): 517 to 667 s each on 16 vCPUs (AMD EPYC).", "LDA permittivity and Born charges by perturbation theory in VASP (24 atoms): 524 s on 16 vCPUs (AMD EPYC).", "LDA relaxation under constant forces in VASP (24 atoms): 285 s on 16 vCPUs (AMD EPYC).", "LDA levels on a fine mesh in VASP (24 atoms): 351 s on 16 vCPUs (AMD EPYC).", "HSE06 single point in VASP (24 atoms): 1,081 s on 32 vCPUs (AMD EPYC).", "dielectric-dependent hybrid single point in VASP (24 atoms): 1,048 s on 32 vCPUs (Intel Xeon)."]}